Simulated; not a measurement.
{"formula": "Co4Ni5", "space_group": "I4/m", "property": "plasma frequency and Fermi velocity", "method": {"name": "r²SCAN", "program": "The DFT code and BoltzTraP2 26.3.1", "known_error": "In our tests on 28 metals, its plasma frequencies missed the measured ones by 13% in the median and were mostly too high, most of all in the magnets Fe and FeSn, at 1.7 and 2.6 times the measured."}, "notes": ["BoltzTraP2 interpolated the bands from 2166 irreducible k-points. The sums over the Fermi surface are at 300 K, without spin–orbit coupling. The plasma frequency is Drude's, unscreened. All electrons are taken to have one mean free path λ, which isn't calculated. Correlations that make electrons heavier are left out.", "These are the figures of the magnetic order that is given, and can change much with that order.", "The remaining notes are on the crystal's structure and ground state.", "r²SCAN puts the magnetic metals Cr, Fe and Co too low in energy beside many of their compounds, so one that has been made can seem unstable, most of all where that element is among its competing phases.", "r²SCAN can give a metal moments that are too large, or that the real one lacks, and can choose the wrong order."], "caution": "The crystal's structure or ground state is in some doubt; see the notes after the results.", "values": {"plasma_frequency_eV": 6.39, "rms_fermi_velocity_1e5_m_per_s": 4.26, "resistivity_times_mean_free_path_1e-16_ohm_m2": 7.3, "lowest_plasma_frequency_eV": 5.92, "highest_plasma_frequency_eV": 7.25, "resistivity_times_mean_free_path_along_best_axis_1e-16_ohm_m2": 4.74, "resistivity_times_mean_free_path_along_worst_axis_1e-16_ohm_m2": 10.0, "spin_polarisation_of_current_percent": 65}, "structure": {"cell": {"a": 8.692, "c": 2.55}, "sites": [["Co", "8h", 0.0311, 0.3372, 0], ["Ni", "2a", 0, 0, 0], ["Ni", "8h", 0.3187, 0.3488, 0]], "relaxed_in": "r²SCAN", "starting_structure": "a calculated one from the Alexandria database"}, "ground_state": {"method": "r²SCAN", "program": "dft", "energy_above_hull_meV_per_atom": 76, "magnetic_order": "ferromagnetic"}, "notes_on_the_results": {"notes": ["The plasma frequency is 5.92 eV in the ab plane and 7.25 along c, with a root mean square of 6.39.", "The resistivity times λ is 10.0 × 10⁻¹⁶ Ω m² in the ab plane and 4.74 along c, with a harmonic mean of 7.30.", "The mean plasma frequency is 5.81 eV for the majority spin and 2.66 eV for the minority spin, which add in squares. In these sums the two spins have 0.14 and 0.79 states per eV and atom, with root-mean-square velocities of 10.0 and 1.92 × 10⁵ m/s. With one relaxation time, the current's spin polarisation is 65%, in favour of the majority spin.", "The remaining notes are on the crystal's structure and ground state.", "The search of magnetic orders also led to another form, with space group C2/m and 10.61 Å³ per atom, which is 48 meV per atom lower.", "Another structure of this formula, one from Alexandria in space group I4/mmm, lies 53 meV per atom below the crystal."]}, "run_times": {"this_property": ["r²SCAN single point with band energies, 13 runs (9 atoms, 1,029 k-points, spin-polarised): from 19 s (bands at 114 k-points) to 30 s (bands at 320 k-points) on 16 vCPUs (AMD EPYC), summing to 5.1 min.", "BoltzTraP2, band interpolation and Boltzmann transport, 4 runs (9 atoms, 23 bands): from 43 s (294 irreducible k-points) to 78 s (2,166 irreducible k-points) on 4 vCPUs (Intel Xeon), summing to 3.5 min.", "Together these used 96 vCPU-minutes."]}}